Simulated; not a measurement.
{"formula": "Cu2ZnSiTeS3", "space_group": "Cm", "property": "self-trapping of a carrier as a small polaron", "of": {"carrier": "hole"}, "method": {"name": "r²SCAN supercell at one k-point, searched from several distortions in PBEsol, with the carrier's self-interaction avoided by taking its energy from an orbital of the distorted, neutral cell and its forces from a run with a twentieth of it", "program": "VASP 6.6.1, with our DFT code for the permittivities", "known_error": "In 34 cases in oxides and halides, of which only three were free holes, it agreed with measurement on whether a carrier traps itself."}, "notes": ["A starting distortion around a single atom was calculated for Cu, Te and S, and for no other element.", "Only a few of the crystal's bonds and sites were distorted, so a trap elsewhere isn't ruled out.", "The values leave out spin–orbit coupling.", "The remaining notes are on the crystal's structure and ground state.", "r²SCAN puts Cu's and Ag's filled d levels too high, so such a compound's gap is typically 0.6 to 1.1 eV too narrow, and can close."], "structure": {"cell": {"a": 7.723, "b": 7.565, "c": 6.612, "beta": 124.77}, "sites": [["Cu", "4b", 0, 0.2187, 0], ["Zn", "2a", 0.4912, 0, 0.46], ["Si", "2a", 0.9632, 0, 0.4617], ["Te", "2a", 0.3554, 0, 0.7403], ["S", "2a", 0.8618, 0, 0.7052], ["S", "4b", 0.3581, 0.2681, 0.2246]], "relaxed_in": "r²SCAN", "starting_structure": "a calculated one from the Open Quantum Materials Database"}, "values": {"trapping_energy_eV": 0.0}, "ground_state": {"method": "r²SCAN", "program": "our DFT code", "energy_above_hull_meV_per_atom": 50, "magnetic_order": "none"}, "notes_on_the_results": {"notes": ["The supercell has 48 atoms, and its images lie 10.1 Å apart. In that cell, at one mean-value k-point, away from Γ, VASP relaxed seven starting distortions with PBEsol, in which none bound the hole, and then the likeliest of them with r²SCAN. In r²SCAN, at that k-point, the undistorted cell's highest filled orbital is 55% on Cu, 22% on Te and 22% on S, counting only what lies within spheres about the atoms.", "No self-trapped hole was found. From the likeliest starting structure it spread too far to count as localised in both functionals, even when the forces that it exerts on the atoms were artificially increased. So the trapping energy is given as 0. A large polaron, wider than the cell, isn't ruled out."]}, "run_times": {"this_property": ["Our DFT code, r²SCAN single point (8 atoms, 60 k-points): 8 s on 4 vCPUs (AMD EPYC).", "Our DFT code, r²SCAN DFPT Γ-point phonons, permittivity and Born charges with their ground state (8 atoms, 128 k-points, further k-points of its own for the field's response): 55 s on 16 vCPUs (AMD EPYC)."]}}